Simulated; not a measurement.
{"formula": "Pd9AgSb2", "space_group": "P4/mmm", "property": "electric field gradients and quadrupole couplings", "method": {"name": "r²SCAN", "program": "our DFT code", "known_error": "In our tests on 74 crystals, 83 quadrupole couplings of various elements lay typically 10% from the measured ones, and within 25% four times in five, though small ones can be far off."}, "notes": ["The gradients are for atoms at rest. Vzz is the tensor's principal value of largest size. A coupling is the size of eQVzz/h, for the isotope's tabulated quadrupole moment Q (Stone, IAEA, INDC(NDS)-0833, 2021). A site's number counts its element's sites in the structure's order.", "Spin–orbit coupling is left out, which can move the gradients at and beside Sb. In our tests it moved some heavy elements' by next to nothing, and Bi's in Bi₂Se₃ by over half."], "caution": "Some of these results are doubtful; see the notes after them.", "structure": {"cell": {"a": 4.007, "c": 11.938}, "sites": [["Pd", "1a", 0, 0, 0], ["Pd", "2e", 0, 0.5, 0.5], ["Pd", "2g", 0, 0, 0.3367], ["Pd", "4i", 0, 0.5, 0.1668], ["Ag", "1c", 0.5, 0.5, 0], ["Sb", "2h", 0.5, 0.5, 0.3235]], "relaxed_in": "r²SCAN", "starting_structure": "a calculated one from the Alexandria database"}, "values": {"sites": {"Pd1": {"Vzz_1e21_V_per_m2": 1.58, "asymmetry": 0.0, "isotope": "105Pd", "quadrupole_coupling_size_MHz": 25.3, "highest_NQR_line_MHz": 7.59}, "Pd2": {"Vzz_1e21_V_per_m2": -8.59, "asymmetry": 0.13, "isotope": "105Pd", "quadrupole_coupling_size_MHz": 137, "highest_NQR_line_MHz": 41.0}, "Pd3": {"Vzz_1e21_V_per_m2": -9.06, "asymmetry": 0.0, "isotope": "105Pd", "quadrupole_coupling_size_MHz": 145, "highest_NQR_line_MHz": 43.4}, "Pd4": {"Vzz_1e21_V_per_m2": -4.84, "asymmetry": 0.11, "isotope": "105Pd", "quadrupole_coupling_size_MHz": 77.2, "highest_NQR_line_MHz": 23.1}, "Ag": {"Vzz_1e21_V_per_m2": 1.01, "asymmetry": 0.0}, "Sb": {"Vzz_1e21_V_per_m2": -2.5, "asymmetry": 0.0, "Vzz_axis": "along c", "isotope": "121Sb", "quadrupole_coupling_size_MHz": 32.9, "highest_NQR_line_MHz": 9.86}}}, "ground_state": {"method": "r²SCAN", "program": "our DFT code", "energy_above_hull_meV_per_atom": 27, "magnetic_order": "none"}, "notes_on_the_results": {"notes": ["By Löwdin's projections, Sb's p orbital along the axis of Vzz holds 1.04 electrons, and the two across it 1.02 each on average. These counts move charge from anions to cations, so they compare only between sites with like neighbours, and to about 0.03 electron. In our tests an imbalance of under 0.2 electron followed the gradient poorly.", "The gradient at Pd1, Pd2, Pd3 and Pd4 is what is left of large parts that cancel. In our repeats of gradients over 0.3 × 10²¹ V/m² that passed our other checks, our DFT code's and VASP's sizes differed by over a quarter at 3 of 36 sites of Pd and 12 of 55 of Pt.", "At Pd1, Pd2, Pd3, Pd4 and Ag, a coarser mesh of k-points may change the gradient by up to a quarter, or by 0.04 × 10²¹ V/m² where it is small."]}, "run_times": {"this_property": ["Our DFT code, r²SCAN single point with electric field gradients (12 atoms, 968 k-points): 19 s on 16 vCPUs (AMD EPYC).", "Our DFT code, r²SCAN single point with electric field gradients (12 atoms, 432 k-points): 19 s on 4 vCPUs (AMD EPYC).", "Our DFT code, r²SCAN single point (12 atoms, 432 k-points): 28 s on 4 vCPUs (AMD EPYC).", "Together these used 8.2 vCPU-minutes."]}}